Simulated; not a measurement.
{"formula": "FeGa3", "space_group": "P4_2/mnm", "property": "refractive index and optical absorption", "method": {"name": "r²SCAN by independent particles, moved to HSE06's gap, without excitons, local fields, phonons or spin–orbit coupling", "program": "dft", "known_error": "In our tests on 54 crystals with direct gaps over 1.2 eV, it missed the refractive index measured below the gap by 3% on average, while Abbe numbers were about a quarter too high, and absorption near the edge was often only half the measured."}, "notes": ["The onsets share the error of HSE06's gap. In our tests on eight compounds of Cr, Fe, Co or Ni without moments, HSE06's gap was always wider than the measured one, by 0.5 to 2.3 eV, about as much as it lay above plain r²SCAN's.", "Coordinates of k are in the reciprocal axes of the conventional cell.", "The remaining notes are on the crystal's structure and ground state.", "In an intermetallic compound, boride, carbide or silicide of a transition metal, the gap in r²SCAN can be too wide as well as too narrow."], "caution": "Some of these results are doubtful; see the notes after them.", "structure": {"cell": {"a": 6.185, "c": 6.495}, "sites": [["Fe", "4f", 0.157, 0.157, 0], ["Ga", "4c", 0, 0.5, 0], ["Ga", "8j", 0.3447, 0.3447, 0.2637]], "relaxed_in": "r²SCAN", "starting_structure": "a measured one from the Crystallography Open Database"}, "values": {"refractive_index_at_long_wavelengths": 4.22, "electronic_permittivity": 17.8, "refractive_index_at_589_nm": 4.59, "refractive_index_at_589_nm_by_polarisation": {"across c": 4.83, "along c": 4.09}, "birefringence_at_long_wavelengths": 0.044, "birefringence_at_589_nm": 0.744, "abbe_number": null, "onset_of_direct_absorption_at_1_per_μm_eV": 1.59, "onset_above_band_gap_eV": 0.62, "onset_of_direct_absorption_at_10_per_μm_eV": 1.68, "direct_absorption_at_589_nm_per_μm": 21, "efficiency_of_an_ideal_solar_cell_0.5_μm_thick_by_direct_absorption_percent": 15.9}, "ground_state": {"method": "r²SCAN", "program": "dft", "energy_above_hull_meV_per_atom": 0, "magnetic_order": "none"}, "notes_on_the_results": {"notes": ["Every transition is moved up by 0.65 eV, which makes the least direct gap 1.54 eV, as in HSE06. The band gap in HSE06 is 0.97 eV, and without phonons nothing is absorbed between the two.", "The transition across r²SCAN's least direct gap, at a point near k = (0, 0, 0.38), is forbidden or nearly so: its Kane energy 2|p|²/m is under 0.01 eV. The first transition at that point whose mean Kane energy is 1 eV or more lies 2.12 eV higher.", "The polarisations' onsets lie close together: their spread, from where one reaches 1 per μm to where all do, is 0.04 eV.", "Up to 9 eV, the mean ε₂, smoothed, has peaks of 14 at 1.8 eV and 34 at 4.5 eV.", "Light of 589 nm lies above the direct gap, so the index there is the real part of a complex one, which we haven't tested and which can change fast with the wavelength. The mean index rises by 0.1806 from 656 to 486 nm, for an Abbe number of 19.9, which doesn't count, since the crystal absorbs at or near those wavelengths.", "Sunlight (AM1.5G) offers 49.9 mA/cm² above the band gap of 0.97 eV, of which a film 500 nm thick on a mirror, with no reflection at its front, absorbs 26.0. With only the radiative loss of a perfect absorber with that gap, a film's efficiency would be 15.9%. That counts only direct absorption. With so indirect a gap a real film also absorbs with a phonon's help, as silicon does, and could be far more efficient."]}, "run_times": {"this_property": ["HSE06 single point with band energies (16 atoms, 54 k-points, bands at 3 k-points): 81 s on 16 vCPUs (AMD EPYC).", "r²SCAN single point with independent-particle optics, 2 runs (16 atoms, 128 k-points): 22 s (1 k-point for the optics, 42 empty bands) and 24 min (72 empty bands) on 4 vCPUs (AMD EPYC).", "Together these used 2.0 vCPU-hours."]}}